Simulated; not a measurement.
{"formula": "Sr3Y(BO3)3", "space_group": "R-3", "property": "large polarons", "method": {"name": "r²SCAN, by Fröhlich's model and Feynman's solution of it, from the band masses, the Born charges and the vibrations at Γ", "program": "dft", "known_error": "In our tests on six simple semiconductors and halides, the electrons' coupling lay within 20% of the value that follows from measurements in five (listed by Devreese, arXiv:cond-mat/0004497) and was half of it in CuCl (whose measured phonon we took from memory), and holes, edges of d or f bands and compounds of Pb, Bi or Po weren't tested."}, "notes": ["Masses are in electron masses, at the polar phonons' energy from each band edge, and α is the Fröhlich coupling. The model leaves out short-range forces, which can trap a carrier whatever its α.", "Here k is in the reciprocal vectors of the cell that is given.", "The remaining notes are on the crystal's structure and ground state.", "The gap in r²SCAN is typically 20 to 30% too narrow, by our tests."], "caution": "Some of these results are doubtful; see the notes after them.", "values": {"electron_frohlich_coupling": 3.03, "electron_polaron_binding_meV": 170, "electron_polaron_mass_m_e": 1.1, "hole_frohlich_coupling": 11.7, "hole_polaron_binding_meV": null, "hole_polaron_mass_m_e": null, "mean_longitudinal_polar_phonon_meV": 53}, "structure": {"cell": {"a": 12.372, "c": 9.382}, "sites": [["Sr", "18f", 0.0418, 0.4647, 0.3132], ["Y", "3a", 0, 0, 0], ["Y", "3b", 0, 0, 0.5], ["B", "18f", 0.0561, 0.2013, 0.2378], ["O", "18f", 0.0068, 0.7408, 0.8072], ["O", "18f", 0.0465, 0.8797, 0.1443], ["O", "18f", 0.0584, 0.1763, 0.3816]], "relaxed_in": "r²SCAN", "starting_structure": "a calculated one from the Materials Project"}, "ground_state": {"method": "r²SCAN", "program": "dft", "energy_above_hull_meV_per_atom": 7, "magnetic_order": "none"}, "notes_on_the_results": {"notes": ["ε∞ is 3.03 and ε₀ is 11.2, and 1/ε∞ − 1/ε₀, as a mean over directions, is 0.241. The longitudinal polar modes that screen most lie between 30 and 167 meV. One mean stands for them only roughly.", "Electrons, at Γ: the conductivity mass is 0.56, and α uses ⟨√m⟩² = 0.56. Summed over the polar modes, α is 3.03, and with a mean phonon of 54 meV the length √(ħ/2mω) is 11.2 Å. The polaron is bound by 170 meV, and its mass is 1.1.", "Holes, at a point near k = (0.63, −0.48, 0.22): the conductivity mass is 5.9, and α uses ⟨√m⟩² = 8.3. Summed over the polar modes, α is 11.66, and with a mean phonon of 53 meV the length √(ħ/2mω) is 2.9 Å. The polaron is bound by 923 meV, and its mass is 3600. With the band's anisotropy, the coupling is taken to add to the polaron's mass as α = 14.16 would in a round band. By direction and band, the masses run from about 3.5 to 21 or more, so one mass stands for them only roughly. The polaron's binding and mass count as no value, since so strongly coupled a carrier may well trap itself and hop, which a large polaron's model doesn't describe. At Γ the valence bands are within 0.04 eV of this edge, which a parabola with that conductivity mass wouldn't be, so the holes' values are rough."]}, "run_times": {"this_property": ["r²SCAN DFPT Γ-point phonons, permittivity and Born charges with their ground state (32 atoms, 3×3×3 k-mesh, 3×3×3 k-mesh for the density and further k-points of its own for the field's response): 45 s on 16 vCPUs (AMD EPYC).", "r²SCAN single point with band energies, 2 runs (32 atoms, 3×3×3 k-mesh): 14 s (bands at 77 k-points) and 31 s (bands at 393 k-points) on 16 vCPUs (AMD EPYC).", "r²SCAN single point with band energies (32 atoms, 3×3×3 k-mesh, bands at 1 k-point): 9 s on 4 vCPUs (AMD EPYC).", "Together these used 25 vCPU-minutes."]}}